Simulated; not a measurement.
{"formula": "LaPdPtAl", "space_group": "P-6m2", "property": "electric field gradients and quadrupole couplings", "method": {"name": "r²SCAN", "program": "our DFT code", "known_error": "These runs use's own PAW data, which differ from the ground state's."}, "notes": ["The gradients are for atoms at rest. Vzz is the tensor's principal value of largest size. A coupling is the size of eQVzz/h, for the isotope's tabulated quadrupole moment Q (Stone, IAEA, INDC(NDS)-0833, 2021). A site's number counts its element's sites in the structure's order.", "Spin–orbit coupling is left out, which can move the gradients at and beside Pt. In our tests it moved some heavy elements' by next to nothing, and Bi's in Bi₂Se₃ by over half.", "We haven't compared a gradient at Pt with measurement, so the known error doesn't cover it."], "caution": "Some of these results are doubtful; see the notes after them.", "structure": {"cell": {"a": 4.379, "c": 10.003}, "sites": [["La", "1a", 0, 0, 0], ["La", "1d", "1/3", "2/3", 0.5], ["Pd", "2g", 0, 0, 0.3222], ["Pt", "2h", "1/3", "2/3", 0.1915], ["Al", "2i", "2/3", "1/3", 0.2443]], "relaxed_in": "r²SCAN", "starting_structure": "a calculated one from the Open Quantum Materials Database"}, "values": {"sites": {"La1": {"Vzz_1e21_V_per_m2": -11.8, "asymmetry": 0.0, "isotope": "139La", "quadrupole_coupling_size_MHz": 58.6, "highest_NQR_line_MHz": 12.6}, "La2": {"Vzz_1e21_V_per_m2": -10.8, "asymmetry": 0.0, "isotope": "139La", "quadrupole_coupling_size_MHz": 54.0, "highest_NQR_line_MHz": 11.6}, "Pd": {"Vzz_1e21_V_per_m2": 6.21, "asymmetry": 0.0, "isotope": "105Pd", "quadrupole_coupling_size_MHz": 99.1, "highest_NQR_line_MHz": 29.7}, "Pt": {"Vzz_1e21_V_per_m2": 24.2, "asymmetry": 0.0, "Vzz_axis": "along c"}, "Al": {"Vzz_1e21_V_per_m2": 3.47, "asymmetry": 0.0, "isotope": "27Al", "quadrupole_coupling_size_MHz": 12.3, "highest_NQR_line_MHz": 3.69}}}, "ground_state": {"method": "r²SCAN", "program": "our DFT code", "energy_above_hull_meV_per_atom": 30, "magnetic_order": "none"}, "notes_on_the_results": {"notes": ["By Löwdin's projections in our DFT code, Pt's d orbitals hold 9.04 electrons, and dxy + dx²−y² − (dxz + dyz)/2 − dz² is −0.07, with z along the axis of Vzz. These counts move charge from anions to cations, so they compare only between sites with like neighbours, and to about 0.03 electron. A positive imbalance makes Vzz more positive, but uneven p orbitals, which aren't counted, often outweigh it.", "The gradient at Pd and Pt is what is left of large parts that cancel. In our repeats of gradients over 0.3 × 10²¹ V/m² that passed our other checks, our DFT code's and VASP's sizes differed by over a quarter at 3 of 36 sites of Pd.", "At La1, La2, Pd and Al, a coarser mesh of k-points may change the gradient by up to a quarter, or by 0.04 × 10²¹ V/m² where it is small."]}, "run_times": {"this_property": ["Our DFT code, r²SCAN single point with electric field gradients (8 atoms, 2,888 k-points): 2.9 min on 4 vCPUs (Intel Xeon).", "Our DFT code, r²SCAN single point with electric field gradients on a coarser k-mesh as a check (8 atoms, 1,575 k-points): 2.6 min on 4 vCPUs (Intel Xeon).", "Our DFT code, r²SCAN single point (8 atoms, 605 k-points): 23 s on 4 vCPUs (AMD EPYC).", "Together these used 24 vCPU-minutes."]}}